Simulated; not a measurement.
{"material": "PtSn₄ on Ge(110)", "family": "metallic compounds on silicon and germanium", "design": {"semiconductor": "Ge", "face": "(110)", "contact": "PtSn4"}, "name": "PtSn₄ on Ge(110)", "semiconductor": "Ge", "semiconductor_face": "(110)", "contact": "PtSn4", "contact_structure": "relaxed from COD 1522862", "contact_space_group": "Ccce", "spin": "none, so any magnetic order is left out", "terminating_element": null, "segregated_element": null, "method": "Periodic cells of alternating semiconductor and contact, each with two interfaces and its own orientation of the contact, which takes the strain. The learned potential PET-MAD chose each cell's endings and arrangement. Our DFT code then relaxed all but the semiconductor's middle in r²SCAN (PAW, 480 eV). A barrier joins r²SCAN's Fermi level to the bulk's HSE06 band edges through the electrostatic potential in that middle, with spin–orbit coupling in the valence edge. It and the interface energy are means of the cell's two interfaces. The interface energy is against the bulk semiconductor and the strained contact, whose strain energy is the learned potential's, at the chemical potentials given, which are in the middle of any range that is left free, and against the pure element for any added atoms. That with no reservoir has each cell at the potentials that favour it least, of those that the two crystals allow. A relaxation has settled once its forces are under 0.12 eV/Å and the next step promises under 0.03 eV, or once they are under 0.35 eV/Å and two steps have gained under 0.03 eV.", "check_against_measurements": {"summary": "This method failed its comparison with measurements on such contacts. Against published barriers of 12 compound contacts on Si and Ge, half of them sputtered nitrides and most with one reading, it was 0.30 eV off (root mean square). The difference between two contacts was 0.36 eV off, which is worse than the 0.26 eV of predicting none, and had the right sign in only 7 of 18 pairs that differ by 0.2 eV or more. Three of the nitrides, including the worst miss, had an amorphous layer at the interface, which the calculation lacks, but it fails without them too. SiGe and interface energies are unchecked. So these values are this method's, and aren't known to be a real contact's.", "properties": {}}, "known_limit": "In the comparison with measurements, six of the seven contacts on Ge whose electron barriers were calculated under 0.35 eV measure 0.49 to 0.60 eV. So a low calculated electron barrier on Ge, or a high one for holes, is probably not a real contact's.", "notes": ["with one cell, the barrier is that of the arrangement found, and another search could give a different one", "every interface is clean and at 0 K; the search lets the outer 3 to 4 Å of each crystal mix, which for a reactive metal can take up most or all of the contact, as that may be only 11 Å thick", "the search is short and can miss the lowest arrangement, and the barriers have no image lowering or band bending", "the k-mesh is shifted to leave out the zone's centre, so states at a band's very edge aren't sampled; a negative barrier means that the Fermi level lies in the band, and its size is rough", "VASP supplied the band edges' small steps from the k-mesh to the true extrema, and the spin–orbit shift"], "caution": "Some of these results are doubtful; see the notes after them.", "electron_barrier_eV": 0.7, "hole_barrier_eV": -0.04, "hse06_band_gap_eV": 0.65, "interface_energy_J_per_m2": 0.62, "interface_energy_with_no_reservoir_J_per_m2": 0.74, "values_are": "means over the cells", "cells_without_a_result": 0, "barrier_standard_error_eV": 0.14, "barrier_standard_error_is": "from the 0.14 eV by which such a contact's cells usually scatter", "chemical_potentials_against_the_elements_eV": {"Ge": 0.0, "Pt": -0.8, "Sn": -0.2}, "cells": [{"contact_face": "(001)", "contact_strains_percent": [5.9, -3.7], "area_angstrom2": 113.9, "formula": "Ge130Pt17Sn59", "electron_barrier_eV": 0.7, "hole_barrier_eV": -0.04, "interface_energy_J_per_m2": 0.62, "k_mesh": [4, 2, 1], "largest_force_eV_per_angstrom": 0.088, "relaxation_settled": true, "thickest_mixed_layer_angstrom": 0.0, "contact_atoms": 76, "contact_atoms_over_3.6_angstrom_from_the_semiconductors": 51, "structure_from_the_learned_potential": {"lattice_angstrom": [[4.013, 5.676, 0.0], [-12.04, 11.351, 0.0], [1.566, 3.066, 42.66]], "species": ["Pt", "Pt", "Pt", "Sn", "Sn", "Sn", "Sn", "Sn", "Sn", "Sn", "Sn", "Sn", "Sn", "Sn", "Sn", "Pt", "Pt", "Pt", "Ge", "Ge", "Ge", "Ge", "Ge", "Ge", "Ge", "Ge", "Ge", "Ge", "Ge", "Ge", "Ge", "Ge", "Ge", "Ge", "Ge", "Ge", "Ge", "Ge", "Ge", "Ge", "Ge", "Ge", "Ge", "Ge", "Ge", "Ge", "Ge", "Ge", "Ge", "Ge", "Ge", "Ge", "Ge", "Ge", "Ge", "Ge", "Ge", "Ge", "Ge", "Ge", "Ge", "Ge", "Ge", "Ge", "Ge", "Ge", "Ge", "Ge", "Ge", "Ge", "Ge", "Ge", "Ge", "Ge", "Ge", "Ge", "Ge", "Ge", "Ge", "Ge", "Ge", "Ge", "Ge", "Ge", "Ge", "Ge", "Ge", "Ge", "Ge", "Ge", "Ge", "Ge", "Ge", "Ge", "Ge", "Ge", "Ge", "Ge", "Ge", "Ge", "Ge", "Ge", "Ge", "Ge", "Ge", "Ge", "Ge", "Ge", "Ge", "Ge", "Ge", "Ge", "Ge", "Ge", "Ge", "Ge", "Ge", "Ge", "Ge", "Ge", "Ge", "Ge", "Ge", "Ge", "Ge", "Ge", "Ge", "Ge", "Ge", "Ge", "Ge", "Ge", "Ge", "Ge", "Ge", "Ge", "Ge", "Ge", "Ge", "Ge", "Ge", "Ge", "Ge", "Ge", "Ge", "Ge", "Ge", "Ge", "Pt", "Pt", "Sn", "Sn", "Sn", "Sn", "Sn", "Sn", "Sn", "Sn", "Sn", "Sn", "Sn", "Pt", "Pt", "Pt", "Sn", "Sn", "Sn", "Sn", "Sn", "Sn", "Sn", "Sn", "Sn", "Sn", "Sn", "Sn", "Pt", "Pt", "Pt", "Sn", "Sn", "Sn", "Sn", "Sn", "Sn", "Sn", "Sn", "Sn", "Sn", "Sn", "Sn", "Pt", "Pt", "Pt", "Sn", "Sn", "Sn", "Sn", "Sn", "Sn", "Sn", "Sn", "Sn", "Sn", "Sn", "Sn"], "cartesian_positions_angstrom": [[-6.303, 14.952, -16.608], [-3.728, 9.175, -16.636], [-1.007, 3.551, -16.434], [-8.064, 8.093, -15.546], [-5.98, 10.351, -15.545], [1.313, 2.498, -15.456], [-3.332, 4.597, -15.458], [-1.452, 8.11, -15.479], [-8.594, 16.008, -15.456], [-2.823, 10.896, -14.65], [-7.214, 13.228, -14.623], [-9.129, 10.918, -14.412], [-4.925, 7.534, -14.422], [-0.183, 5.37, -14.356], [2.178, 7.407, -14.352], [-2.613, 6.486, -13.654], [-11.444, 11.968, -13.65], [-5.013, 12.061, -13.637], [-2.055, 8.618, -12.299], [-7.966, 15.512, -12.289], [-10.154, 13.889, -12.263], [-3.88, 4.563, -12.261], [-5.957, 8.612, -12.118], [-8.084, 9.843, -12.115], [-5.918, 13.895, -12.059], [-4.102, 10.23, -12.064], [-2.049, 2.932, -11.973], [0.056, 4.17, -11.978], [-1.99, 7.225, -10.155], [-8.038, 16.903, -10.149], [-10.066, 12.711, -10.082], [-3.976, 5.74, -10.081], [2.026, 7.055, -10.074], [-0.017, 5.718, -10.075], [-5.972, 7.174, -10.08], [-8.072, 11.277, -10.078], [-6.064, 12.696, -9.952], [-3.967, 11.427, -9.953], [1.984, 2.809, -8.06], [-1.998, 2.824, -8.056], [-3.99, 4.289, -8.062], [-0.008, 4.276, -8.057], [-1.968, 8.515, -8.042], [-8.064, 15.609, -8.043], [-5.998, 8.535, -8.029], [-8.047, 9.914, -8.03], [-6.063, 14.188, -8.01], [-3.969, 9.935, -8.011], [-6.02, 12.77, -6.02], [-2.007, 7.095, -6.02], [-6.02, 7.095, -6.02], [-10.033, 12.77, -6.02], [2.007, 7.095, -6.02], [-8.027, 11.351, -6.02], [-4.013, 5.676, -6.02], [-4.013, 11.351, -6.02], [0.0, 0.0, -6.02], [0.0, 5.676, -6.02], [-8.027, 9.932, -4.013], [-4.013, 4.257, -4.013], [-4.013, 9.932, -4.013], [-8.027, 15.608, -4.013], [0.0, 4.257, -4.013], [-6.02, 14.189, -4.013], [-2.007, 8.514, -4.013], [-6.02, 8.514, -4.013], [-10.033, 14.189, -4.013], [-2.007, 2.838, -4.013], [-6.02, 12.77, -2.007], [-2.007, 7.095, -2.007], [-6.02, 7.095, -2.007], [-10.033, 12.77, -2.007], [2.007, 7.095, -2.007], [-8.027, 11.351, -2.007], [-4.013, 5.676, -2.007], [-4.013, 11.351, -2.007], [-12.04, 11.351, -2.007], [0.0, 5.676, -2.007], [-8.027, 9.932, 0.0], [-4.013, 4.257, 0.0], [-4.013, 9.932, 0.0], [-8.027, 15.608, 0.0], [0.0, 4.257, 0.0], [-6.02, 14.189, 0.0], [-2.007, 8.514, 0.0], [-6.02, 8.514, 0.0], [-10.033, 14.189, 0.0], [-2.007, 2.838, 0.0], [-6.02, 12.77, 2.007], [-2.007, 7.095, 2.007], [-6.02, 7.095, 2.007], [-10.033, 12.77, 2.007], [2.007, 7.095, 2.007], [-8.027, 11.351, 2.007], [-4.013, 5.676, 2.007], [-4.013, 11.351, 2.007], [0.0, 0.0, 2.007], [0.0, 5.676, 2.007], [-8.027, 9.932, 4.013], [-4.013, 4.257, 4.013], [-4.013, 9.932, 4.013], [-8.027, 15.608, 4.013], [0.0, 4.257, 4.013], [-6.02, 14.189, 4.013], [-2.007, 8.514, 4.013], [-6.02, 8.514, 4.013], [-10.033, 14.189, 4.013], [-2.007, 2.838, 4.013], [-6.02, 12.77, 6.02], [-2.007, 7.095, 6.02], [-6.02, 7.095, 6.02], [-10.033, 12.77, 6.02], [2.007, 7.095, 6.02], [-8.027, 11.351, 6.02], [-4.013, 5.676, 6.02], [-4.013, 11.351, 6.02], [0.0, 0.0, 6.02], [0.0, 5.676, 6.02], [-6.026, 14.207, 8.007], [-4.004, 4.26, 8.031], [-8.022, 9.946, 8.043], [-8.055, 15.598, 8.043], [-6.009, 8.518, 8.041], [-4.006, 9.948, 8.041], [-2.002, 8.514, 8.033], [-0.012, 4.259, 8.048], [-2.004, 2.817, 8.05], [1.978, 2.803, 8.066], [-6.005, 12.782, 9.991], [-4.004, 5.701, 10.028], [-8.015, 11.367, 10.07], [-1.994, 7.091, 10.044], [-3.995, 11.368, 10.061], [-5.998, 7.15, 10.092], [3.961, 5.612, 10.098], [-10.081, 12.712, 10.096], [-0.012, 5.627, 10.105], [1.994, 7.085, 10.088], [-6.025, 14.219, 11.959], [-3.941, 4.206, 11.958], [-2.021, 8.619, 11.964], [-8.015, 9.926, 12.061], [-8.1, 15.507, 12.109], [1.922, 2.759, 12.118], [-6.039, 8.452, 12.238], [-3.933, 10.166, 12.235], [0.04, 4.351, 12.253], [-2.047, 2.654, 12.246], [0.889, 6.395, 13.654], [-6.812, 6.446, 13.679], [-5.435, 12.663, 13.997], [-4.261, 5.515, 14.272], [-1.648, 7.394, 14.318], [-7.9, 11.159, 14.475], [3.423, 5.328, 14.479], [-10.205, 13.005, 14.618], [-5.656, 8.265, 15.358], [-0.298, 4.682, 15.365], [-2.488, 2.64, 15.401], [-3.313, 10.229, 15.493], [-6.19, 14.841, 15.841], [-0.848, 9.33, 16.323], [1.992, 3.78, 16.427], [-7.59, 9.578, 16.691], [-4.411, 6.268, 17.432], [-3.917, 12.601, 17.449], [-6.902, 12.058, 17.594], [2.374, 6.285, 17.521], [-1.364, 6.83, 17.495], [-10.704, 12.762, 17.726], [-0.007, 4.093, 18.551], [-2.637, 9.717, 18.559], [-9.321, 9.886, 18.758], [-3.04, 3.424, 18.525], [-5.646, 9.155, 18.64], [-8.209, 14.82, 18.432], [0.545, 6.574, 19.653], [-6.158, 6.564, 19.65], [-8.771, 12.402, 19.735], [-1.721, 7.718, 20.74], [-4.371, 13.427, 20.748], [0.947, 2.109, 20.852], [2.834, 5.474, 20.744], [-3.889, 5.417, 20.727], [-6.517, 11.182, 20.782], [-2.537, 2.6, 21.775], [-5.208, 8.274, 21.738], [-7.866, 14.062, 21.797], [-0.391, 4.918, 21.787], [-3.049, 10.569, 21.789], [-9.73, 10.658, 21.825], [-0.79, 9.4, 22.872], [-7.462, 9.462, 22.862], [1.892, 3.83, 22.908], [2.388, 6.336, 24.02], [-4.306, 6.258, 23.933], [-6.944, 12.018, 23.951], [-1.293, 6.908, 24.026], [-3.97, 12.592, 23.944], [-10.654, 12.659, 24.008], [0.043, 4.114, 25.042], [-2.623, 9.692, 25.01], [-9.311, 9.768, 24.941], [-2.958, 3.454, 25.025], [-5.609, 9.15, 24.917], [-8.294, 14.897, 25.024]]}, "structure_relaxed_in_r2scan": {"lattice_angstrom": [[4.013, 5.676, 0.0], [-12.04, 11.351, 0.0], [1.574, 3.09, 42.658]], "species": ["Pt", "Pt", "Pt", "Sn", "Sn", "Sn", "Sn", "Sn", "Sn", "Sn", "Sn", "Sn", "Sn", "Sn", "Sn", "Pt", "Pt", "Pt", "Ge", "Ge", "Ge", "Ge", "Ge", "Ge", "Ge", "Ge", "Ge", "Ge", "Ge", "Ge", "Ge", "Ge", "Ge", "Ge", "Ge", "Ge", "Ge", "Ge", "Ge", "Ge", "Ge", "Ge", "Ge", "Ge", "Ge", "Ge", "Ge", "Ge", "Ge", "Ge", "Ge", "Ge", "Ge", "Ge", "Ge", "Ge", "Ge", "Ge", "Ge", "Ge", "Ge", "Ge", "Ge", "Ge", "Ge", "Ge", "Ge", "Ge", "Ge", "Ge", "Ge", "Ge", "Ge", "Ge", "Ge", "Ge", "Ge", "Ge", "Ge", "Ge", "Ge", "Ge", "Ge", "Ge", "Ge", "Ge", "Ge", "Ge", "Ge", "Ge", "Ge", "Ge", "Ge", "Ge", "Ge", "Ge", "Ge", "Ge", "Ge", "Ge", "Ge", "Ge", "Ge", "Ge", "Ge", "Ge", "Ge", "Ge", "Ge", "Ge", "Ge", "Ge", "Ge", "Ge", "Ge", "Ge", "Ge", "Ge", "Ge", "Ge", "Ge", "Ge", "Ge", "Ge", "Ge", "Ge", "Ge", "Ge", "Ge", "Ge", "Ge", "Ge", "Ge", "Ge", "Ge", "Ge", "Ge", "Ge", "Ge", "Ge", "Ge", "Ge", "Ge", "Ge", "Ge", "Ge", "Ge", "Ge", "Pt", "Pt", "Sn", "Sn", "Sn", "Sn", "Sn", "Sn", "Sn", "Sn", "Sn", "Sn", "Sn", "Pt", "Pt", "Pt", "Sn", "Sn", "Sn", "Sn", "Sn", "Sn", "Sn", "Sn", "Sn", "Sn", "Sn", "Sn", "Pt", "Pt", "Pt", "Sn", "Sn", "Sn", "Sn", "Sn", "Sn", "Sn", "Sn", "Sn", "Sn", "Sn", "Sn", "Pt", "Pt", "Pt", "Sn", "Sn", "Sn", "Sn", "Sn", "Sn", "Sn", "Sn", "Sn", "Sn", "Sn", "Sn"], "cartesian_positions_angstrom": [[-6.327, 14.93, -16.601], [-3.727, 9.178, -16.624], [-0.997, 3.548, -16.458], [-8.067, 8.074, -15.58], [-5.994, 10.36, -15.572], [1.305, 2.5, -15.443], [-3.311, 4.582, -15.451], [-1.432, 8.102, -15.499], [-8.614, 16.017, -15.461], [-2.84, 10.863, -14.595], [-7.22, 13.252, -14.576], [-9.108, 10.904, -14.35], [-4.949, 7.539, -14.358], [-0.176, 5.362, -14.366], [2.185, 7.424, -14.356], [-2.607, 6.499, -13.676], [-11.448, 11.946, -13.656], [-5.027, 12.061, -13.657], [-2.079, 8.61, -12.25], [-7.949, 15.507, -12.237], [-10.122, 13.912, -12.239], [-3.918, 4.541, -12.242], [-5.958, 8.624, -12.06], [-8.087, 9.83, -12.058], [-5.923, 13.889, -12.017], [-4.099, 10.232, -12.021], [-2.056, 2.946, -11.962], [0.067, 4.171, -11.966], [-1.997, 7.204, -10.118], [-8.03, 16.927, -10.116], [-10.051, 12.724, -10.061], [-3.993, 5.731, -10.064], [2.029, 7.065, -10.063], [-0.016, 5.718, -10.063], [-5.97, 7.176, -10.038], [-8.075, 11.277, -10.036], [-6.07, 12.687, -9.922], [-3.961, 11.438, -9.924], [1.984, 2.815, -8.055], [-1.995, 2.825, -8.049], [-3.987, 4.283, -8.058], [-0.007, 4.274, -8.051], [-1.972, 8.519, -8.037], [-8.059, 15.606, -8.038], [-6.002, 8.546, -8.012], [-8.045, 9.903, -8.013], [-6.06, 14.189, -7.998], [-3.971, 9.935, -8.001], [-6.02, 12.77, -6.02], [-2.007, 7.095, -6.02], [-6.02, 7.095, -6.02], [-10.033, 12.77, -6.02], [2.007, 7.095, -6.02], [-8.027, 11.351, -6.02], [-4.013, 5.676, -6.02], [-4.013, 11.351, -6.02], [0.0, 0.0, -6.02], [0.0, 5.676, -6.02], [-8.027, 9.932, -4.013], [-4.013, 4.257, -4.013], [-4.013, 9.932, -4.013], [-8.027, 15.608, -4.013], [0.0, 4.257, -4.013], [-6.02, 14.189, -4.013], [-2.007, 8.514, -4.013], [-6.02, 8.514, -4.013], [-10.033, 14.189, -4.013], [-2.007, 2.838, -4.013], [-6.02, 12.77, -2.007], [-2.007, 7.095, -2.007], [-6.02, 7.095, -2.007], [-10.033, 12.77, -2.007], [2.007, 7.095, -2.007], [-8.027, 11.351, -2.007], [-4.013, 5.676, -2.007], [-4.013, 11.351, -2.007], [-12.04, 11.351, -2.007], [0.0, 5.676, -2.007], [-8.027, 9.932, 0.0], [-4.013, 4.257, 0.0], [-4.013, 9.932, 0.0], [-8.027, 15.608, 0.0], [0.0, 4.257, 0.0], [-6.02, 14.189, 0.0], [-2.007, 8.514, 0.0], [-6.02, 8.514, 0.0], [-10.033, 14.189, 0.0], [-2.007, 2.838, 0.0], [-6.02, 12.77, 2.007], [-2.007, 7.095, 2.007], [-6.02, 7.095, 2.007], [-10.033, 12.77, 2.007], [2.007, 7.095, 2.007], [-8.027, 11.351, 2.007], [-4.013, 5.676, 2.007], [-4.013, 11.351, 2.007], [0.0, 0.0, 2.007], [0.0, 5.676, 2.007], [-8.027, 9.932, 4.013], [-4.013, 4.257, 4.013], [-4.013, 9.932, 4.013], [-8.027, 15.608, 4.013], [0.0, 4.257, 4.013], [-6.02, 14.189, 4.013], [-2.007, 8.514, 4.013], [-6.02, 8.514, 4.013], [-10.033, 14.189, 4.013], [-2.007, 2.838, 4.013], [-6.02, 12.77, 6.02], [-2.007, 7.095, 6.02], [-6.02, 7.095, 6.02], [-10.033, 12.77, 6.02], [2.007, 7.095, 6.02], [-8.027, 11.351, 6.02], [-4.013, 5.676, 6.02], [-4.013, 11.351, 6.02], [0.0, 0.0, 6.02], [0.0, 5.676, 6.02], [-6.019, 14.205, 7.999], [-4.007, 4.258, 8.023], [-8.018, 9.944, 8.04], [-8.045, 15.592, 8.034], [-6.01, 8.518, 8.046], [-3.999, 9.943, 8.042], [-1.999, 8.512, 8.028], [-0.005, 4.249, 8.047], [-2.011, 2.82, 8.046], [1.988, 2.806, 8.058], [-5.998, 12.782, 9.976], [-4.007, 5.685, 10.022], [-8.005, 11.372, 10.054], [-2.0, 7.085, 10.031], [-3.998, 11.362, 10.054], [-5.998, 7.13, 10.085], [3.972, 5.614, 10.073], [-10.07, 12.706, 10.069], [-0.014, 5.637, 10.088], [2.007, 7.072, 10.06], [-6.015, 14.23, 11.936], [-3.931, 4.183, 11.947], [-2.01, 8.59, 11.96], [-8.019, 9.937, 12.036], [-8.084, 15.517, 12.074], [1.949, 2.766, 12.072], [-6.044, 8.475, 12.213], [-3.931, 10.128, 12.22], [0.049, 4.314, 12.22], [-2.031, 2.649, 12.206], [0.922, 6.402, 13.63], [-6.811, 6.443, 13.675], [-5.444, 12.638, 13.958], [-4.264, 5.509, 14.24], [-1.644, 7.378, 14.338], [-7.895, 11.164, 14.444], [3.461, 5.309, 14.469], [-10.215, 13.006, 14.573], [-5.677, 8.304, 15.303], [-0.298, 4.65, 15.256], [-2.527, 2.667, 15.362], [-3.325, 10.23, 15.459], [-6.176, 14.847, 15.787], [-0.872, 9.35, 16.336], [1.967, 3.784, 16.412], [-7.588, 9.609, 16.698], [-4.448, 6.311, 17.405], [-3.923, 12.611, 17.462], [-6.921, 12.075, 17.655], [2.362, 6.329, 17.491], [-1.39, 6.823, 17.521], [-10.682, 12.733, 17.702], [-0.008, 4.091, 18.477], [-2.638, 9.702, 18.513], [-9.348, 9.89, 18.729], [-3.05, 3.454, 18.469], [-5.652, 9.197, 18.628], [-8.236, 14.84, 18.44], [0.555, 6.589, 19.636], [-6.161, 6.575, 19.633], [-8.789, 12.402, 19.77], [-1.746, 7.713, 20.74], [-4.393, 13.458, 20.741], [0.921, 2.15, 20.82], [2.84, 5.475, 20.749], [-3.87, 5.402, 20.686], [-6.5, 11.18, 20.784], [-2.516, 2.61, 21.755], [-5.177, 8.257, 21.722], [-7.872, 14.053, 21.824], [-0.4, 4.926, 21.78], [-3.052, 10.594, 21.774], [-9.777, 10.679, 21.822], [-0.791, 9.414, 22.86], [-7.458, 9.466, 22.826], [1.894, 3.852, 22.911], [2.407, 6.374, 24.06], [-4.322, 6.299, 23.949], [-6.94, 12.036, 23.966], [-1.293, 6.895, 24.062], [-3.967, 12.584, 23.95], [-10.648, 12.644, 24.011], [0.05, 4.118, 25.005], [-2.622, 9.685, 24.991], [-9.3, 9.777, 24.889], [-2.961, 3.484, 24.984], [-5.623, 9.158, 24.88], [-8.299, 14.923, 25.017]]}}], "notes_on_the_results": {"notes": ["at hole barriers under 0.02 eV the Fermi level is inside r²SCAN's own valence band, whose holes may hold the barrier up", "the search could add or remove atoms at the chemical potentials given, as if from a reservoir, and the interface energy includes what that gained; had the two crystals been their only source, with pure elements left over, the same cells would give 0.74 J/m², or less if those elements reacted in turn"]}, "run_times": ["structure search with the learned potential PET-MAD (206 atoms): 857 s on 16 vCPUs (AMD EPYC).", "r²SCAN relaxation in our DFT code (206 atoms): 210 s on 60 vCPUs (AMD EPYC).", "r²SCAN single point in our DFT code (206 atoms): 434 s on 60 vCPUs (AMD EPYC)."]}